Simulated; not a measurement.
{"material": "amorphous C₄₂B₃₃H₂₅ at 2.004 g/cm³", "family": "covalent amorphous films", "design": {"base": "C", "second": "H", "second_percent": 25, "third": "B", "third_percent": 33, "fourth": null, "fourth_percent": 0, "packing": 79}, "nominal_atomic_percent": {"B": 33.0, "C": 42.0, "H": 25.0}, "method": "One cell of this glass, which learned potentials quenched from the melt and DFT then relaxed. One cell's values scatter about the glass's. Springs hindered gas molecules from forming while it was hot, and where there is Si they also hinder any O from bonding to C or H. The density is an input. So fast a quench leaves far more dangling bonds than a real film has, and the composition may really crystallise or unmix. VASP then calculated the cells in r²SCAN+rVV10 at one k-point, without spin. A cell counts as relaxed if no force is over 0.15 eV/Å. A learned potential proposes how the ions follow a strain or a field, and directions in which it slides are pinned. That can leave one cell's modulus a fifth too high. The moduli are Voigt's averages, an upper bound. Neighbours are counted within 0.4 Å of the sum of their covalent radii but not across four-membered rings, and their means are over the atoms other than hydrogen. The mean bond length averages each kind of bond's median, and leaves out bonds to hydrogen. The formation energy is from the elements' crystals and molecules, whose runs had their own cutoff and k-meshes, with no correction. The electrons' responses are plain r²SCAN's. The spectrum is of independent electrons on a finer mesh, with the empty bands raised by HSE06's shift. The index is at 633 nm, from ε∞ in a finite field, with that spectrum's dispersion. A defect's absorption can pull a cell's index below √ε∞.", "check_against_measurements": {"summary": "Against measurements on deposited films, at their measured densities, this method's mean error, and its root-mean-square error in a change, were: Young's modulus 15% high and 31% (9 cases, and 4 with no value); index 31% high and 76% (10 cases, and 7 with no value); dielectric constant κ 4% low and 23% (13 cases, and 1 with no value). Over amorphous materials of all sorts, they were 1% high and 2% for 50 bond lengths, and 1% high and 13% for 53 coordination numbers. The index did no better than predicting no change. No formation energy or thermal conductivity was compared.", "properties": {"Young's modulus": {"bar": "missed, with an error in a change of 31%, against a bar of 22% and 143% for predicting no change", "least_change_taken_as_resolved": "37%"}, "dielectric constant κ": {"bar": "missed, with an error in a change of 23%, against a bar of 15% and 40% for predicting no change", "least_change_taken_as_resolved": "27%"}, "mean bond length": {"bar": "missed, with an error in a change of 2.7% among films, against a bar of 2% and 22% for predicting no change", "least_change_taken_as_resolved": "4%"}, "mean coordination number": {"bar": "missed, with an error in a change of 13% (15% among films), against a bar of 10% and 69% for predicting no change", "least_change_taken_as_resolved": "17%"}}, "failed": {"refractive index": "an error in a change of 76%, against a bar of 3.5% and 18% for predicting no change"}}, "atoms_in_the_cell": {"B": 40, "C": 51, "H": 30}, "density_g_per_cm3": 2.004, "youngs_modulus_gpa": 195.988, "mean_coordination": 4.198, "mean_bond_length_angstrom": 1.621, "formation_energy_ev_per_atom": 0.225, "pressure_gpa": 3.037, "bulk_modulus_gpa": 128.268, "shear_modulus_gpa": 78.689, "failures": [], "structure_from_the_learned_potential": {"cubic_cell_side_angstrom": 9.622, "positions_angstrom": {"B": [[5.976, 7.728, 0.065], [0.868, 7.865, 1.175], [1.661, 7.257, 8.485], [6.483, 0.784, 9.313], [2.108, 7.841, 6.045], [3.398, 2.404, 5.232], [3.327, 0.083, 6.441], [6.228, 8.424, 5.378], [2.818, 8.413, 3.311], [5.21, 5.992, 5.062], [3.261, 6.525, 6.567], [1.789, 4.413, 4.697], [5.963, 4.5, 2.813], [8.515, 7.701, 4.481], [8.995, 0.278, 1.924], [8.684, 8.279, 8.815], [0.43, 5.585, 9.455], [7.847, 8.467, 1.788], [5.213, 9.393, 8.488], [9.36, 8.771, 5.657], [0.545, 3.011, 4.873], [6.312, 0.571, 7.594], [0.259, 2.514, 0.83], [3.465, 5.695, 3.228], [2.857, 9.099, 1.512], [9.387, 3.454, 8.428], [3.345, 0.927, 1.139], [8.29, 8.135, 7.185], [8.543, 4.477, 1.959], [3.379, 4.224, 5.24], [7.811, 0.002, 0.396], [6.244, 2.22, 8.107], [9.108, 0.478, 8.84], [4.103, 7.825, 7.865], [5.114, 6.146, 2.053], [8.595, 6.879, 0.494], [0.592, 6.352, 6.068], [4.8, 1.313, 7.458], [6.55, 7.642, 7.011], [4.494, 0.976, 9.54]], "C": [[4.14, 5.345, 6.042], [3.714, 8.123, 6.161], [8.02, 5.038, 4.508], [0.037, 3.336, 2.158], [1.696, 4.592, 9.545], [9.579, 7.482, 3.427], [7.151, 8.342, 4.162], [4.347, 8.415, 3.67], [8.768, 1.265, 3.203], [8.455, 0.095, 6.4], [1.058, 6.616, 3.649], [3.031, 4.251, 3.591], [1.816, 0.253, 6.701], [3.483, 7.7, 0.746], [2.337, 7.622, 1.733], [3.944, 3.179, 4.04], [6.723, 8.44, 2.863], [1.01, 5.689, 4.738], [0.226, 2.383, 3.386], [2.353, 6.792, 3.007], [4.178, 1.284, 5.995], [5.559, 7.79, 8.209], [8.84, 7.096, 6.026], [3.08, 7.618, 8.993], [5.72, 2.106, 0.043], [9.424, 1.014, 0.584], [5.318, 8.323, 2.596], [9.415, 8.198, 2.2], [1.272, 9.001, 5.502], [4.939, 7.668, 1.282], [8.909, 1.131, 7.416], [4.986, 5.844, 3.526], [8.762, 4.828, 8.776], [5.31, 3.095, 3.435], [7.496, 7.956, 0.333], [2.068, 3.177, 5.671], [1.062, 3.207, 9.294], [9.081, 3.358, 5.997], [7.783, 6.321, 5.291], [7.076, 9.287, 6.594], [4.709, 8.352, 5.025], [0.422, 7.45, 9.393], [1.841, 9.419, 4.114], [5.407, 4.848, 1.291], [6.465, 6.671, 5.77], [7.522, 5.021, 3.05], [8.681, 5.331, 0.622], [1.747, 6.692, 7.023], [7.773, 3.766, 5.332], [9.046, 2.482, 7.248], [4.673, 2.368, 8.636]], "H": [[8.628, 0.72, 4.13], [1.192, 1.915, 3.173], [2.96, 1.905, 1.699], [4.505, 4.293, 1.032], [2.259, 4.661, 0.858], [2.109, 0.236, 0.762], [5.028, 1.002, 5.377], [1.723, 2.471, 8.832], [1.982, 3.879, 3.314], [7.409, 6.068, 2.766], [1.464, 9.459, 7.647], [4.063, 3.253, 8.661], [1.464, 1.27, 6.636], [6.806, 3.18, 7.749], [0.867, 4.059, 2.123], [5.92, 2.803, 0.835], [9.128, 5.052, 4.379], [1.022, 0.088, 3.482], [5.948, 2.625, 4.173], [5.25, 2.36, 2.625], [1.834, 3.289, 6.724], [9.473, 4.308, 6.417], [6.039, 4.935, 0.407], [2.441, 0.701, 4.223], [7.482, 2.952, 4.681], [4.66, 4.919, 6.909], [7.811, 1.761, 3.007], [6.969, 3.929, 6.047], [2.427, 4.796, 8.76], [8.028, 5.293, 8.119]]}}, "structure_relaxed_by_dft": {"cubic_cell_side_angstrom": 9.622, "positions_angstrom": {"B": [[5.961, 7.716, 0.078], [0.854, 7.795, 1.18], [1.644, 7.256, 8.491], [6.44, 0.722, 9.353], [2.09, 7.896, 6.101], [3.37, 2.381, 5.23], [3.269, 0.072, 6.442], [6.22, 8.402, 5.385], [2.808, 8.396, 3.317], [5.23, 5.986, 5.01], [3.251, 6.544, 6.548], [1.869, 4.471, 4.727], [5.937, 4.434, 2.82], [8.526, 7.688, 4.485], [8.801, 0.576, 1.734], [8.655, 8.262, 8.84], [0.449, 5.627, 9.432], [7.905, 8.543, 1.813], [5.144, 9.389, 8.477], [9.343, 8.807, 5.633], [0.477, 2.936, 4.866], [6.271, 0.543, 7.597], [0.49, 2.608, 0.832], [3.489, 5.662, 3.194], [2.856, 9.109, 1.554], [9.529, 3.454, 8.452], [3.274, 0.931, 1.12], [8.275, 8.122, 7.205], [8.58, 4.449, 1.966], [3.45, 4.168, 5.28], [7.734, 9.447, 0.325], [6.273, 2.183, 8.112], [9.061, 0.607, 8.946], [4.109, 7.773, 7.883], [5.188, 6.163, 1.998], [8.546, 6.786, 0.485], [0.578, 6.356, 6.066], [4.78, 1.365, 7.435], [6.554, 7.597, 7.022], [4.401, 0.907, 9.506]], "C": [[4.148, 5.368, 6.003], [3.7, 8.137, 6.179], [8.02, 4.978, 4.504], [0.133, 3.405, 2.165], [1.791, 4.743, 9.558], [9.583, 7.436, 3.425], [7.147, 8.347, 4.174], [4.335, 8.409, 3.704], [8.667, 1.378, 3.131], [8.455, 0.075, 6.463], [1.11, 6.593, 3.669], [3.062, 4.251, 3.628], [1.78, 0.258, 6.714], [3.488, 7.693, 0.754], [2.318, 7.634, 1.739], [3.948, 3.129, 4.035], [6.733, 8.491, 2.86], [1.066, 5.709, 4.752], [0.221, 2.395, 3.372], [2.381, 6.764, 2.985], [4.131, 1.277, 6.009], [5.554, 7.779, 8.198], [8.833, 7.072, 6.038], [3.088, 7.602, 9.018], [5.688, 2.037, 0.064], [9.613, 1.187, 0.597], [5.334, 8.343, 2.618], [9.372, 7.994, 2.191], [1.259, 9.001, 5.483], [4.926, 7.707, 1.284], [8.892, 1.144, 7.464], [5.031, 5.788, 3.461], [8.84, 4.809, 8.77], [5.285, 2.999, 3.372], [7.466, 7.848, 0.348], [2.065, 3.209, 5.661], [1.247, 3.336, 9.28], [9.065, 3.314, 6.009], [7.816, 6.313, 5.246], [7.06, 9.269, 6.609], [4.695, 8.371, 5.046], [0.409, 7.466, 9.373], [1.824, 9.406, 4.086], [5.443, 4.853, 1.248], [6.46, 6.678, 5.727], [7.502, 4.921, 3.037], [8.718, 5.285, 0.64], [1.74, 6.708, 7.018], [7.724, 3.748, 5.39], [9.105, 2.475, 7.286], [4.682, 2.365, 8.637]], "H": [[8.503, 0.733, 3.999], [1.151, 1.856, 3.153], [2.917, 1.937, 1.664], [4.494, 4.334, 1.052], [2.294, 4.829, 0.91], [2.1, 0.264, 0.753], [4.983, 0.962, 5.394], [1.96, 2.624, 8.846], [2.022, 3.875, 3.325], [7.397, 5.978, 2.738], [1.392, 9.478, 7.657], [4.124, 3.288, 8.724], [1.421, 1.275, 6.657], [6.85, 3.168, 7.85], [0.92, 4.182, 2.217], [5.837, 2.751, 0.859], [9.101, 4.942, 4.373], [0.988, 0.036, 3.446], [5.921, 2.417, 4.043], [5.106, 2.307, 2.537], [1.794, 3.301, 6.712], [9.487, 4.274, 6.364], [6.076, 4.85, 0.356], [2.41, 0.705, 4.16], [7.336, 2.928, 4.796], [4.707, 5.02, 6.89], [7.73, 1.948, 3.032], [6.976, 3.982, 6.152], [2.557, 4.99, 8.812], [8.079, 5.228, 8.104]]}}, "run_times": ["melt and quenches on learned NEPs in LAMMPS, and an anneal on PET-MAD-S 1.6, 6 runs (120 to 121 atoms): 5,623 to 7,642 s each on 4 vCPUs (AMD EPYC).", "r²SCAN+rVV10 relaxation in VASP, 6 runs (120 to 121 atoms): 528 to 1,225 s each on 16 vCPUs (AMD EPYC, Intel Xeon).", "r²SCAN response to a field in VASP, 4 runs (120 to 121 atoms): 700 to 1,074 s each on 16 vCPUs (AMD EPYC, Intel Xeon).", "r²SCAN+rVV10 force constants in VASP, 4 runs (120 to 121 atoms): 350 to 637 s each on 16 vCPUs (AMD EPYC, Intel Xeon).", "r²SCAN+rVV10 elastic constants in VASP, 6 runs (120 to 121 atoms): 564 to 1,360 s each on 16 vCPUs (AMD EPYC, Intel Xeon).", "HSE06 levels in VASP, 4 runs (120 to 121 atoms): 44 to 71 s each on 16 vCPUs (AMD EPYC, Intel Xeon).", "r²SCAN optical spectrum in VASP, 4 runs (120 to 121 atoms): 224 to 332 s each on 16 vCPUs (AMD EPYC, Intel Xeon)."]}